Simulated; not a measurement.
{"formula": "Ca3AuN", "space_group": "Pm-3m", "property": "Mössbauer parameters", "of": {"nucleus": "197Au"}, "method": {"name": "r²SCAN", "program": "dft", "known_error": "In our tests on ten salts, and no alloy, its splittings missed the measured ones by 0.4 mm/s on average, and by as much where they were small."}, "notes": ["The parameters are for atoms at rest. They are calculated with harder PAW data than usual. Velocities are for the γ ray of 77.3 keV.", "The line was fitted to shifts from −1.47 to +2.45 mm/s, so one outside that range may be further off.", "The values leave out spin–orbit coupling."], "structure": {"cell": {"a": 4.804}, "sites": [["Ca", "3c", 0, 0.5, 0.5], ["Au", "1a", 0, 0, 0], ["N", "1b", 0.5, 0.5, 0.5]], "relaxed_in": "r²SCAN", "starting_structure": "a measured one from the Crystallography Open Database"}, "values": {"sites": {"Au": {"isomer_shift_mm_per_s": null, "quadrupole_splitting_mm_per_s": 0}}}, "ground_state": {"method": "r²SCAN", "program": "dft", "energy_above_hull_meV_per_atom": 34, "magnetic_order": "none"}, "notes_on_the_results": {"notes": ["At Au the isomer shift comes out as +5.77 mm/s.", "By Löwdin's projections, Au's d orbitals hold 9.73 electrons. These counts move charge from anions to cations, so they compare only between sites with like neighbours, and to about 0.03 electron.", "The isomer shift is against a source in Pt, from the density at the nucleus by a straight line that is fitted to the measured shifts of 12 sites. It misses those by nearly a fifth of their range, so the shift isn't given as a value.", "The remaining notes are on the crystal's structure and ground state.", "Spin–orbit coupling takes the ground state's density of states at the Fermi level from 0.49 to 0.38 per eV per atom."]}, "run_times": {"this_property": ["r²SCAN single point with electric field gradients, 2 runs (5 atoms, 800 eV cutoff): 14 s (13×13×13 k-mesh) and 21 s (3,456 k-points) on 4 vCPUs (AMD EPYC).", "r²SCAN single point (5 atoms, 864 k-points): 5 s on 4 vCPUs (AMD EPYC).", "Together these used 2.7 vCPU-minutes."]}}